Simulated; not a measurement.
{"formula": "RuMo2Se4", "space_group": "P-1", "property": "point defect", "of": {"defect": "Br on Se's site", "site": ["Se", "2i", 0.2769, 0.7873, 0.7835]}, "method": {"name": "r²SCAN supercell at one k-point, searched from several starting structures in PBEsol, corrected for its size, and set against HSE06's band edges", "program": "VASP 6.6.1, with our DFT code for the band edges and the permittivity, and pydefect 0.10.1 for the correction"}, "notes": ["Only the nearest neighbours are listed, so longer bonds may be left out."], "caution": "Some of these results are doubtful; see the notes after them.", "structure": {"cell": {"a": 6.705, "b": 6.709, "c": 6.814, "alpha": 92.14, "beta": 94.38, "gamma": 94.02}, "sites": [["Ru", "2i", 0.0504, 0.4108, 0.238], ["Mo", "2i", 0.0845, 0.7625, 0.448], ["Mo", "2i", 0.2633, 0.4589, 0.5906], ["Se", "2i", 0.1222, 0.285, 0.8825], ["Se", "2i", 0.2304, 0.1311, 0.3809], ["Se", "2i", 0.2769, 0.7873, 0.7835], ["Se", "2i", 0.3705, 0.6265, 0.2716]], "relaxed_in": "r²SCAN", "starting_structure": "a calculated one from the Materials Project"}, "values": {"host_band_gap_eV": 0.91, "stable_charges": [1, 0], "transition_levels": [{"charges": "+1/0", "above_valence_band_eV": 0.88, "below_conduction_band_eV": 0.03, "kind": "shallow donor"}], "formation_energy_with_fermi_level_at_valence_band_top_eV": {"+1": -0.03, "0": 0.85}, "formation_energy_with_fermi_level_in_mid_gap_eV": 0.43, "growth_for_these_energies": {"favours_the_defect": "most", "chemical_potentials_from_elements_at_0_K_eV": {"Br": -1.08, "Se": -1.03}, "in_equilibrium_with": ["elemental Ru", "solid MoBr₂ from the Materials Project"]}}, "ground_state": {"method": "r²SCAN", "program": "our DFT code", "energy_above_hull_meV_per_atom": 0, "magnetic_order": "none"}, "notes_on_the_results": {"notes": ["Charges from +1 to −1 were calculated, in a supercell of 56 atoms whose images lie 10.9 Å apart. There, at one mean-value k-point, away from Γ, VASP relaxed twelve defect structures with PBEsol, and then, with r²SCAN, the best at each charge that the defect held. A relaxation stops, often at its first step in the second functional, once it is predicted to gain under 4 meV more in the first or 8 meV in the second, and that gain is counted. One that runs out of steps may have up to 50 meV left. The size correction (after Kumagai and Oba) uses a static permittivity of 13.6 to 18.0 by axis. Of three sites it is on the one that is lowest at a charge of +1, by 0.30 and 0.35 eV in PBEsol. Its other charges were started only there, and on another site its levels may differ. Of the four sites that Se has, only three were calculated.", "Aligned by the mean electrostatic potential, HSE06's valence-band top lies 0.16 eV below r²SCAN's, and its conduction-band bottom 0.16 eV above r²SCAN's, whose gap is 0.59 eV with the supercell's settings. Unless it is said below, a deep level stays put while those edges move, so its depth changes by that edge's shift.", "The level (+1/0) is shallow: no deeper state of its electron was found by a search that began in PBEsol, and a hydrogen-like model with a calculated band mass of 0.61 free-electron masses binds it by roughly 0.034 eV.", "At a charge of +1, it has 1 Ru at 2.53 Å and 2 Mo at 2.60 Å, where Se had 1 Ru at 2.48 Å and 2 Mo at 2.52 Å.", "This method can miss carriers that trap themselves on low-spin Co in its oxides, so it may miss one on Ru here, and a shallow level may in truth be deep. At a charge of −1 the extra electrons spread widely from each of the search's usual starting structures that settled in PBEsol, whose conduction band lies too low. So four distorted starting structures were relaxed again at a k-point where that band lies 0.21 eV higher. None gave a settled structure with those electrons localised in the gap. A DX centre isn't ruled out.", "Br₂ is taken as no richer than at 1000 K and 1 bar, and all else is at 0 K. With the Fermi level less than 0.03 eV above the valence-band top its energy is below zero, so it would form until it had pushed the Fermi level back.", "The remaining notes are on the crystal's structure and ground state.", "At its size, the gap in r²SCAN is typically 20 to 40% too narrow, by our tests, and can be under half the real one."], "on_the_method": {"known_error": "Twenty donors' levels were 0.15 eV from measured ones on average, but the seven deeper than 0.1 eV were 0.4 off and the worst 1.4; formation energies were 0.5 eV off for Schottky and Frenkel pairs, nearly all in halides, and a like calculation of neutral oxygen vacancies was 0.8 eV off."}}, "run_times": {"this_property": ["Our DFT code, r²SCAN single point (14 atoms, 36 k-points): 13 s on 4 vCPUs (AMD EPYC).", "Our DFT code, HSE06 single point with band energies (14 atoms, 48 k-points, bands at 1 k-point): 6.0 min on 16 vCPUs (AMD EPYC).", "Our DFT code, HSE06 single point (14 atoms, 48 k-points): 3.4 min on 16 vCPUs (Intel Xeon).", "Our DFT code, r²SCAN single point with band energies (14 atoms, 72 k-points, bands at 4 k-points): 12 s on 16 vCPUs (Intel Xeon).", "Our DFT code, r²SCAN DFPT Γ-point phonons, permittivity and Born charges with their ground state (14 atoms, 128 k-points, further k-points of its own for the field's response): 6.6 min on 16 vCPUs (AMD EPYC).", "pydefect, finite-size charge corrections, 11 runs: 2 to 3 s each on 4 vCPUs (AMD EPYC), summing to 31 s.", "Its runs, timed or not, include those on the perfect crystal, and any on an element, but not those behind its hull of competing phases."]}}